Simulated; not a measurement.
{"formula": "Cu2MgSiSe4", "space_group": "Pmn2_1", "property": "spontaneous polarisation and its reversal", "method": {"name": "r²SCAN, with a search for a non-polar structure from which the Berry phase could be followed, at 0 K", "program": "The DFT code, with our own scripts for that search"}, "notes": ["The reference was relaxed with its symmetry held, and is given with its own axes, origin and order of sites.", "The remaining notes are on the crystal's structure and ground state.", "r²SCAN puts Cu's and Ag's filled d levels too high, so such a compound's gap is typically 0.6 to 1.1 eV too narrow, and can close."], "caution": "Some of these results are doubtful; see the notes after them.", "values": {"spontaneous_polarisation_μC_per_cm2": null, "switching_barrier_upper_bound_meV_per_atom": null, "polar_well_depth_upper_bound_meV_per_atom": null, "ideal_switching_field_upper_bound_MV_per_cm": null, "reference_energy_above_the_crystal_meV_per_atom": 226, "reference_structure": {"space_group": "Pmmn", "origin_choice": 2, "cell": {"a": 5.811, "b": 8.376, "c": 7.154}, "sites": [["Cu", "4e", 0.25, 0.5106, 0.1765], ["Mg", "2a", 0.25, 0.25, 0.6541], ["Si", "2b", 0.25, 0.75, 0.6776], ["Se", "2a", 0.25, 0.25, 0.3049], ["Se", "2b", 0.25, 0.75, 0.3538], ["Se", "4e", 0.25, 0.5183, 0.8421]]}}, "structure": {"cell": {"a": 7.955, "b": 6.782, "c": 6.514}, "sites": [["Cu", "4b", 0.2475, 0.1769, 0], ["Mg", "2a", 0, 0.3461, 0.4891], ["Si", "2a", 0, 0.6764, 0.9915], ["Se", "2a", 0, 0.3532, 0.887], ["Se", "2a", 0, 0.6966, 0.3441], ["Se", "4b", 0.2315, 0.8408, 0.8679]], "relaxed_in": "r²SCAN", "starting_structure": "a measured one from the Crystallography Open Database"}, "ground_state": {"method": "r²SCAN", "program": "dft", "energy_above_hull_meV_per_atom": 14, "magnetic_order": "none"}, "notes_on_the_results": {"notes": ["No polarisation or barrier is given. The reference is a non-polar structure halfway to the reversed crystal, but it has no gap, or one under 0.15 eV, in r²SCAN (whose gaps are usually too narrow). Routes that move the atoms far, as a large turn of a group does, or that shear the cell much, as sliding layers do, aren't tried.", "With no path to it, a reference this high says little of how firmly the crystal is polar, and no depth is given for the polar well."], "on_the_method": {"known_error": "In our tests on eight crystals a second program repeated the reference's energy within about 4 meV per atom, but those references all had sound paths to their crystals, and lay less than 200 meV per atom above them."}}, "run_times": {"this_property": ["r²SCAN relaxation (16 atoms, 36 k-points, 14 steps): 2.0 min on 4 vCPUs (AMD EPYC).", "r²SCAN relaxation (16 atoms, 60 k-points, 8 steps): 31 s on 16 vCPUs (AMD EPYC).", "r²SCAN single point (16 atoms, 120 k-points): 24 s on 4 vCPUs (AMD EPYC).", "Together these used 18 vCPU-minutes."]}}